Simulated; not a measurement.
{"material": "amorphous SiO₂/largely crystalline HfO₂ with an oxide layer of 75% Ce and 25% Ta", "family": "dipole layers between amorphous silica and largely crystalline hafnia", "design": {"dopant": "Ce", "codopant": "Ta", "share": 25}, "added_cations_1e14_per_cm2": {"Ce": 5.44, "Ta": 1.81}, "method": "Learned potentials made this structure. NEP89 quenched the two films, and PET-MAD relaxed them, and then, with every mass set to 25 u, melted the middle of the stack at 5000 K, held it at 3200 K for 4.5 ps, cooled it to 1400 K in 9 ps and then to 100 K, and relaxed it. r²SCAN at 500 eV (PAW, Γ point, dipole correction) then relaxed it for up to 12 steps, towards 0.12 eV/Å. Atoms tagged 0 stayed where the potentials put them, and those tagged 2 moved as one body. The undoped stacks' and crystalline oxides' values were calculated beforehand in the DFT code, with the same PAW files. A threshold shift is the vacuum step of a blank, which is the same stack with a layer of HfO₂, less this stack's.", "check_against_measurements": "This method missed its check: for six elements, differences between mean shifts were 0.32 V off, where 0.25 was allowed and predicting no change gives 0.44. That supports a large change's direction, and not its size. The other quantities are unchecked. No measured shift was compared for Ce.", "limits": "There is no silicon channel, gate metal or fixed charge, and the layer was put at the interface by hand. The potentials have no explicit long-range electrostatics. PET-MAD's energies favour large dipoles more than r²SCAN's do, so it probably exaggerates differences between layers. The slab's free faces can set its gap. The melt's height is fixed by an assumed volume for each oxide, which the added thickness mostly repeats.", "note": "This is one small glass. Its step scatters from glass to glass by 0.6 to 1.2 V, depending on the layer, so only the mean of many is a prediction. A state's shares are as the DFT code divides it among the atoms, and another division would give other shares.", "zero_of_the_shifts": "The blank only adds HfO₂ to HfO₂, which should shift nothing, yet its vacuum step lies 0.26 ± 0.05 V from that of the stack with no layer, for an unknown cause. So the zero of these shifts is unsure by about that much, and those from the blank were mostly more negative than the measured ones.", "threshold_shift_of_all_cells_V": {"mean": -0.373, "standard_error": 0.055, "cells": 120, "mean_from_the_stack_with_no_layer": -0.098}, "r2SCAN": {"vacuum_step_hafnia_less_silica_eV": -1.39, "slab_gap_eV": 1.818, "highest_filled_state_shares": {"O": 0.95, "Si": 0.0, "Hf": 0.04, "Ce": 0.0, "Ta": 0.0}, "lowest_empty_state_shares": {"O": 0.04, "Si": 0.0, "Hf": 0.0, "Ce": 0.95, "Ta": 0.0}, "threshold_shift_V": -0.033, "largest_force_left_eV_per_angstrom": 0.105, "dopants": {"Ce": {"effective_coordination_number": 5.24, "oxygen_bond_angstrom": 2.219, "share_of_its_oxygens_on_Si": 0.22, "share_of_its_oxygens_on_Hf": 0.52}, "Ta": {"effective_coordination_number": 4.5, "oxygen_bond_angstrom": 1.929, "share_of_its_oxygens_on_Si": 0.22, "share_of_its_oxygens_on_Hf": 0.22}}, "Si_O_Si_bridges": 43, "oxygens_on_one_Si": 10, "O_O_bonds": 0}, "structure_from_the_learned_potentials": {"cell_angstrom": [10.5, 10.5, 29.0], "elements": "O O Si O O O O O O Si Si O Si Si Si O O O Si O O O Si O O O Si Si O O Si O O O Si O Si O O Si O O O O O Si O Si O Si Si O O Si Si Si O O O O O Si O O O O Si Si O O O O Hf Hf O Hf O O Hf O Hf O O Hf Hf O Hf O Hf O O O O O O Hf O O O O O Hf O Hf O O Hf Hf O O Hf O O O O O O O O O Hf O O O O Hf O O Hf Hf Hf O O Hf O Hf Hf O O O O O Hf O O Ce O O O O O Ce O Ce Ce O O Ce O O O Ta O O Ce O O Ta O", "tags": "1000010001111101010001000001111010010001110111011001110010010001001010101112121211112221212222111111221111212121222121221211221211112222222211221111111111111111111111111", "positions_angstrom": [[5.248, 4.439, 9.964], [2.27, 1.735, 8.208], [4.449, 5.534, 6.011], [8.019, 7.15, 5.018], [8.524, 3.012, 6.243], [0.026, 5.229, 10.305], [5.318, 6.712, 5.27], [0.569, 9.319, 8.458], [6.514, 10.289, 7.508], [2.98, 0.747, 9.385], [3.088, 7.64, 11.439], [5.743, 8.828, 9.502], [0.733, 1.3, 11.466], [1.155, 7.78, 13.948], [6.81, 8.898, 8.326], [1.565, 1.525, 12.835], [5.598, 1.404, 5.645], [8.337, 9.024, 8.965], [6.651, 0.181, 5.91], [6.735, 7.722, 7.216], [9.37, 0.597, 7.662], [1.053, 6.295, 14.572], [8.494, 4.187, 7.355], [1.124, 5.967, 8.134], [9.398, 8.479, 6.709], [2.342, 7.92, 6.987], [1.857, 1.486, 6.621], [9.77, 3.789, 10.079], [4.476, 0.747, 10.118], [4.156, 6.411, 11.341], [7.816, 3.851, 12.586], [7.057, 4.287, 8.056], [3.746, 3.877, 12.001], [2.818, 5.676, 5.917], [5.484, 4.293, 8.4], [1.844, 0.63, 10.506], [4.62, 2.615, 6.143], [8.17, 0.663, 5.474], [8.886, 5.684, 6.939], [5.208, 9.839, 10.698], [2.49, 7.667, 12.945], [9.942, 3.472, 15.956], [1.88, 10.378, 6.389], [3.924, 9.004, 11.305], [0.218, 2.634, 10.678], [1.393, 5.853, 9.707], [4.791, 5.529, 7.606], [3.945, 4.901, 10.797], [6.474, 9.996, 11.7], [1.972, 9.331, 7.622], [1.638, 6.504, 6.667], [7.943, 5.324, 13.306], [8.425, 3.852, 11.045], [4.74, 3.569, 13.231], [9.27, 1.555, 6.339], [6.573, 7.714, 5.596], [1.871, 7.265, 10.395], [0.367, 1.914, 6.062], [4.869, 4.063, 5.411], [8.619, 2.8, 13.542], [4.868, 2.918, 7.745], [9.285, 6.987, 6.057], [3.149, 9.836, 8.614], [4.038, 2.267, 13.947], [9.59, 3.572, 8.383], [6.321, 9.27, 5.124], [2.389, 2.025, 14.141], [9.541, 9.507, 7.965], [9.933, 0.352, 11.711], [3.066, 2.214, 5.824], [2.623, 4.814, 9.885], [0.346, 6.641, 5.666], [8.385, 4.336, 19.868], [1.406, 9.623, 19.807], [10.086, 3.193, 20.136], [3.086, 0.746, 22.445], [6.559, 0.439, 20.3], [8.336, 9.837, 21.966], [6.664, 1.684, 18.619], [6.584, 7.432, 23.979], [10.067, 1.751, 18.595], [1.557, 8.373, 18.011], [10.048, 8.507, 19.801], [4.922, 4.261, 19.943], [10.085, 5.993, 22.456], [3.082, 4.619, 23.929], [8.339, 3.328, 23.552], [1.34, 5.668, 18.208], [4.837, 8.58, 23.55], [8.164, 5.728, 18.429], [1.337, 7.109, 22.163], [4.834, 1.864, 22.159], [4.836, 7.111, 22.161], [3.083, 9.869, 23.913], [2.09, 0.998, 15.359], [8.23, 9.474, 19.902], [3.036, 5.731, 20.271], [7.319, 3.992, 15.622], [8.377, 2.877, 18.328], [8.285, 0.3, 18.434], [10.084, 7.431, 23.978], [3.086, 5.992, 22.456], [3.14, 3.203, 19.893], [3.072, 6.953, 18.559], [5.121, 3.004, 18.214], [3.039, 0.467, 20.271], [6.585, 5.996, 22.453], [3.151, 1.986, 18.308], [10.089, 2.179, 23.972], [6.646, 3.158, 20.149], [8.336, 8.583, 23.551], [9.367, 6.111, 16.075], [8.341, 4.588, 21.973], [1.34, 1.863, 22.154], [1.331, 9.835, 21.965], [1.204, 2.95, 18.265], [6.588, 9.875, 23.922], [1.5, 0.441, 18.158], [4.841, 9.836, 21.966], [10.09, 4.621, 23.93], [1.267, 4.37, 19.84], [3.086, 2.176, 23.979], [6.518, 5.722, 20.347], [4.782, 0.538, 18.33], [4.831, 4.585, 21.973], [4.835, 3.328, 23.554], [10.196, 0.504, 20.239], [6.586, 4.622, 23.924], [4.743, 9.623, 19.794], [6.462, 6.931, 18.63], [0.988, 10.108, 16.35], [3.051, 8.418, 20.071], [8.334, 7.112, 22.162], [10.088, 0.744, 22.446], [6.586, 2.182, 23.975], [1.336, 8.579, 23.55], [6.586, 0.746, 22.447], [3.088, 7.429, 23.982], [10.085, 9.873, 23.921], [8.337, 1.863, 22.159], [8.398, 0.338, 14.41], [3.199, 3.338, 16.716], [1.338, 3.328, 23.552], [1.336, 4.584, 21.971], [7.079, 1.452, 16.468], [1.26, 4.67, 15.95], [3.319, 6.289, 16.459], [6.304, 6.412, 16.274], [9.887, 8.867, 16.466], [6.489, 8.402, 20.096], [6.246, 3.375, 12.635], [7.919, 9.78, 16.238], [4.846, 5.57, 18.407], [9.97, 7.117, 18.079], [4.21, 7.704, 15.15], [4.757, 8.144, 18.204], [1.812, 3.523, 14.363], [5.046, 4.362, 16.376], [9.853, 0.998, 16.512], [5.36, 9.134, 15.341], [7.813, 7.927, 14.519], [7.839, 6.121, 15.074], [1.877, 8.733, 15.102], [4.772, 4.834, 14.269], [8.544, 9.592, 12.67], [10.116, 5.704, 20.27], [7.93, 8.28, 18.059], [8.507, 2.44, 15.434], [10.352, 8.416, 13.25]]}, "structure_after_r2SCAN": {"cell_angstrom": [10.5, 10.5, 29.0], "elements": "O O Si O O O O O O Si Si O Si Si Si O O O Si O O O Si O O O Si Si O O Si O O O Si O Si O O Si O O O O O Si O Si O Si Si O O Si Si Si O O O O O Si O O O O Si Si O O O O Hf Hf O Hf O O Hf O Hf O O Hf Hf O Hf O Hf O O O O O O Hf O O O O O Hf O Hf O O Hf Hf O O Hf O O O O O O O O O Hf O O O O Hf O O Hf Hf Hf O O Hf O Hf Hf O O O O O Hf O O Ce O O O O O Ce O Ce Ce O O Ce O O O Ta O O Ce O O Ta O", "tags": "1000010001111101010001000001111010010001110111011001110010010001001010101112121211112221212222111111221111212121222121221211221211112222222211221111111111111111111111111", "positions_angstrom": [[5.236, 4.469, 9.958], [2.27, 1.735, 8.208], [4.449, 5.534, 6.011], [8.019, 7.15, 5.018], [8.524, 3.012, 6.243], [-0.034, 5.22, 10.305], [5.318, 6.712, 5.27], [0.569, 9.319, 8.458], [6.514, 10.289, 7.508], [2.941, 0.749, 9.383], [3.059, 7.564, 11.445], [5.713, 8.801, 9.468], [0.603, 1.241, 11.402], [1.034, 7.926, 13.744], [6.81, 8.898, 8.326], [1.23, 1.22, 12.916], [5.598, 1.404, 5.645], [8.332, 9.026, 8.974], [6.651, 0.181, 5.91], [6.735, 7.722, 7.216], [9.37, 0.597, 7.662], [0.742, 6.462, 14.326], [8.494, 4.187, 7.355], [1.124, 5.967, 8.134], [9.398, 8.479, 6.709], [2.342, 7.92, 6.987], [1.857, 1.486, 6.621], [9.735, 3.768, 10.057], [4.428, 0.745, 10.112], [4.033, 6.26, 11.43], [7.588, 3.776, 12.35], [7.057, 4.287, 8.056], [3.608, 3.58, 11.734], [2.818, 5.676, 5.917], [5.484, 4.293, 8.4], [1.824, 0.657, 10.523], [4.62, 2.615, 6.143], [8.17, 0.663, 5.474], [8.886, 5.684, 6.939], [5.121, 9.816, 10.624], [2.481, 7.744, 12.948], [9.588, 3.705, 15.787], [1.88, 10.378, 6.389], [3.902, 8.909, 11.232], [0.211, 2.677, 10.732], [1.342, 5.825, 9.703], [4.791, 5.529, 7.606], [3.864, 4.802, 10.74], [6.36, 10.037, 11.624], [1.972, 9.331, 7.622], [1.638, 6.504, 6.667], [7.561, 5.314, 12.93], [8.302, 3.758, 10.872], [4.563, 3.23, 12.979], [9.27, 1.555, 6.339], [6.573, 7.714, 5.596], [1.822, 7.213, 10.43], [0.367, 1.914, 6.062], [4.869, 4.063, 5.411], [8.468, 2.876, 13.387], [4.868, 2.918, 7.745], [9.285, 6.987, 6.057], [3.149, 9.836, 8.614], [3.779, 1.994, 13.72], [9.59, 3.572, 8.383], [6.321, 9.27, 5.124], [2.142, 1.962, 14.048], [9.541, 9.507, 7.965], [9.757, 0.354, 11.364], [3.066, 2.214, 5.824], [2.575, 4.786, 9.793], [0.346, 6.641, 5.666], [7.927, 4.429, 19.486], [0.971, 9.692, 19.49], [9.65, 3.264, 19.777], [2.619, 0.786, 22.071], [6.086, 0.513, 19.9], [7.869, 9.877, 21.592], [6.208, 1.785, 18.235], [6.118, 7.472, 23.605], [9.637, 1.846, 18.289], [1.156, 8.544, 17.626], [9.612, 8.578, 19.407], [4.45, 4.319, 19.557], [9.619, 6.033, 22.082], [2.615, 4.659, 23.556], [7.872, 3.368, 23.178], [0.933, 5.809, 17.824], [4.37, 8.62, 23.176], [7.679, 5.827, 18.035], [0.87, 7.149, 21.79], [4.368, 1.904, 21.785], [4.37, 7.151, 21.787], [2.617, 9.91, 23.539], [1.946, 1.192, 15.499], [7.802, 9.58, 19.519], [2.578, 5.768, 19.894], [7.006, 4.196, 15.324], [7.943, 2.994, 17.942], [7.859, 0.426, 18.068], [9.618, 7.471, 23.605], [2.619, 6.032, 22.082], [2.702, 3.253, 19.4], [2.628, 7.026, 18.207], [4.722, 3.141, 17.757], [2.601, 0.468, 19.961], [6.118, 6.036, 22.079], [2.68, 2.136, 17.692], [9.623, 2.219, 23.598], [6.184, 3.224, 19.758], [7.869, 8.623, 23.177], [8.961, 6.263, 15.676], [7.874, 4.628, 21.599], [0.873, 1.903, 21.78], [0.865, 9.875, 21.592], [0.75, 3.085, 17.84], [6.121, 9.915, 23.548], [0.981, 0.581, 17.937], [4.374, 9.876, 21.593], [9.624, 4.661, 23.556], [0.838, 4.446, 19.442], [2.619, 2.216, 23.605], [6.088, 5.782, 19.98], [4.297, 0.683, 17.952], [4.365, 4.625, 21.599], [4.368, 3.368, 23.18], [9.69, 0.548, 19.907], [6.12, 4.662, 23.55], [4.28, 9.761, 19.429], [6.041, 7.058, 18.328], [0.575, 10.164, 16.152], [2.636, 8.453, 19.686], [7.868, 7.152, 21.788], [9.621, 0.784, 22.072], [6.119, 2.222, 23.601], [0.869, 8.619, 23.176], [6.119, 0.786, 22.073], [2.622, 7.469, 23.608], [9.618, 9.913, 23.547], [7.87, 1.903, 21.785], [8.157, 0.33, 14.08], [2.808, 3.648, 16.346], [0.872, 3.368, 23.178], [0.869, 4.624, 21.597], [6.702, 1.616, 16.092], [0.951, 4.759, 15.57], [3.011, 6.52, 16.08], [5.908, 6.636, 15.797], [9.498, 8.956, 16.127], [6.02, 8.49, 19.747], [6.095, 3.082, 12.427], [7.507, 9.914, 15.849], [4.413, 5.729, 18.077], [9.517, 7.199, 17.693], [3.981, 8.199, 15.274], [4.315, 8.301, 17.736], [1.561, 3.469, 14.037], [4.76, 4.582, 16.03], [9.493, 1.162, 16.183], [5.347, 9.542, 15.266], [7.509, 7.999, 14.012], [7.469, 6.221, 14.65], [1.627, 8.961, 14.899], [4.54, 4.522, 13.961], [8.403, 9.559, 12.364], [9.655, 5.767, 19.851], [7.498, 8.394, 17.719], [8.206, 2.611, 15.253], [10.307, 8.555, 12.941]]}, "run_times": ["melt and quench of 2 cells with the learned potential PET-MAD, 64 runs (169 atoms): 2,068 to 5,326 s each on 4 vCPUs (AMD EPYC, Intel Xeon).", "r²SCAN relaxation, 127 runs (169 atoms): 461 to 5,617 s each on 16 vCPUs (AMD EPYC, Intel Xeon).", "HSE06 single point, 4 runs (169 atoms): 771 to 1,297 s each on 16 vCPUs (AMD EPYC, Intel Xeon)."]}